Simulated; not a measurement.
{"formula": "AuAlO2", "space_group": "P6_3/mmc", "property": "Mössbauer parameters", "of": {"nucleus": "197Au"}, "method": {"name": "r²SCAN", "program": "dft", "known_error": "Those of linear gold(I) were 11 to 38% too small, and those of square-planar gold(III) up to 1.9 mm/s off, most of all where the measured one is near zero."}, "notes": ["Spin–orbit coupling is left out, which can move the gradients at and beside Au. In our tests it moved some heavy elements' by next to nothing, and Bi's in Bi₂Se₃ by over half."], "caution": "The crystal's structure or ground state is in some doubt; see the notes after the results.", "values": {"sites": {"Au": {"isomer_shift_mm_per_s": null, "quadrupole_splitting_mm_per_s": -1.35, "Vzz_1e21_V_per_m2": -12.7, "asymmetry": 0, "Vzz_axis": "along c (towards a neighbouring O)"}}}, "structure": {"cell": {"a": 2.9, "c": 12.225}, "sites": [["Au", "2c", "1/3", "2/3", 0.25], ["Al", "2a", 0, 0, 0], ["O", "4f", "1/3", "2/3", 0.0771]], "relaxed_in": "r²SCAN", "starting_structure": "a calculated one from the Materials Project"}, "ground_state": {"method": "r²SCAN", "program": "dft", "energy_above_hull_meV_per_atom": 15, "magnetic_order": "none"}, "notes_on_the_results": {"notes": ["The parameters are for atoms at rest. Velocities are for the γ ray of 77.3 keV. The splitting has the sign of eQVzz, for the ground level's tabulated quadrupole moment Q of +547 mb (Stone, IAEA, INDC(NDS)-0833, 2021).", "At Au the isomer shift comes out as −1.08 mm/s.", "By Löwdin's projections in the DFT code, Au's d orbitals hold 9.61 electrons, and dxy + dx²−y² − (dxz + dyz)/2 − dz² is +0.27, with z along the axis of Vzz. These counts move charge from anions to cations, so they compare only between sites with like neighbours, and to about 0.03 electron. A positive imbalance makes Vzz more positive, but uneven p orbitals, which aren't counted, often outweigh it.", "The isomer shift is against a source in Pt, from the density at the nucleus by a straight line that is fitted to the measured shifts of 12 sites. It misses those by nearly a fifth of their range, so the shift isn't given as a value.", "The remaining notes are on the crystal's structure and ground state.", "In our tests on compounds of Rh, Ir, Pd, Pt or Au with oxygen or a halogen, so narrow a gap in r²SCAN was typically 45 to 65% narrower than HSE06's, which may itself be too wide."]}, "run_times": {"this_property": ["r²SCAN single point with electric field gradients (8 atoms, 507 k-points): 19 s on 4 vCPUs (Intel Xeon).", "r²SCAN single point (8 atoms, 507 k-points): 5 s on 4 vCPUs (AMD EPYC).", "Together these used 96 vCPU-seconds."]}}